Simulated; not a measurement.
{"formula": "SnNb2O6", "space_group": "C2/c", "property": "the band gap in LAK, TASK, mTASK or HLE17, semilocal stand-ins for a hybrid", "method": {"name": "a meta-GGA made for gaps, starting from the crystal as relaxed in r²SCAN", "program": "VASP 6.6.1", "settings": {"functional": "TASK"}, "run_in": "TASK", "in_general": "Each meta-GGA is self-consistent on the ground state's structure and magnetic order, without spin–orbit coupling. Against measured gaps, our mean signed errors for s–p semiconductors and for insulators over 4.5 eV were: TASK +0.1 and −0.5 eV, mTASK +0.4 and +0.5, LAK −0.2 and −2.4, HLE17 −0.3 and −1.7, and r²SCAN −0.6 and −2.5. All were low for oxides with empty d shells, and TASK averaged −0.7 in oxides and fluorides. VASP gives the levels, and our own scripts find the band edges. Any check in GPAW calls Libxc through a wrapper of our own for LAK and HLE17, and makes some of its PAW files afresh."}, "values": {"band_gap_in_TASK_in_eV": 2.33, "excess_of_the_least_direct_gap_over_the_band_gap_in_TASK_in_eV": 0.1}, "structure": {"cell": {"a": 17.168, "b": 4.892, "c": 5.586, "beta": 91.4}, "sites": [["Sn", "4e", 0, 0.2273, 0.25], ["Nb", "8f", 0.1699, 0.2407, 0.6749], ["O", "8f", 0.0729, 0.0804, 0.5931], ["O", "8f", 0.1435, 0.4605, 0.9267], ["O", "8f", 0.2192, 0.0607, 0.3508]], "relaxed_in": "r²SCAN", "starting_structure": "a measured one from the Crystallography Open Database"}, "notes_on_the_results": {"notes": ["Band gap in TASK, by VASP, on the structure that r²SCAN gave: 2.33 eV, indirect, from the zone-boundary point k = (1, 0, 0) to a point near k = (1, 0.26, −0.17). The least direct gap is 2.44 eV, at a point near k = (0.97, 0.19, 0.06). Here k is in the reciprocal axes of the conventional cell.", "Band gap in r²SCAN itself, by our DFT code in the ground state: 1.93 eV, indirect, from the zone-boundary point k = (1, 0, 0) to a point near k = (0.98, 0.27, −0.14)."]}, "run_times": {"this_calculation": ["VASP, TASK ground state and band-edge search (18 atoms, 36 k-points): 7.0 min on 16 vCPUs (Intel Xeon)."]}}